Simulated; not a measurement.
{"formula": "TlZnMoF6", "space_group": "Imma", "property": "a calculation that gave no result", "of": {"calculation": "magnetocrystalline anisotropy", "settings": {"functional": "r2SCAN", "self-consistent": false}}, "method": {"name": "magnetocrystalline anisotropy, for the crystal as relaxed in r²SCAN+U (U = 2.7 eV on Mo)", "program": "dft"}, "notes": ["The remaining notes are on the crystal's structure and ground state.", "The gap in r²SCAN+U may be too narrow, but a U on Mo or W can also open a gap in a crystal that is really a metal.", "r²SCAN+U can choose the wrong magnetic order, or give one to a crystal that really has none."], "structure": {"cell": {"a": 7.404, "b": 7.649, "c": 10.774}, "sites": [["Tl", "4e", 0, 0.25, 0.5434], ["Zn", "4c", 0.25, 0.25, 0.25], ["Mo", "4a", 0, 0, 0], ["F", "4e", 0, 0.25, 0.3058], ["F", "4e", 0, 0.25, 0.9245], ["F", "16j", 0.2112, 0.0651, 0.1153]], "relaxed_in": "r²SCAN+U (U = 2.7 eV on Mo)", "starting_structure": "a calculated one from the Alexandria database"}, "ground_state": {"method": "r²SCAN+U", "program": "dft", "energy_above_hull_meV_per_atom": 9, "magnetic_order": "antiferromagnetic"}, "notes_on_the_results": {"notes": ["The anisotropy is not settled, since the spins' response to spin–orbit coupling could not be solved in second variation. Self-consistent runs, which don't need that response, weren't made."]}, "run_times": {"this_calculation": ["r²SCAN single point with force-theorem magnetic anisotropy, stopped by an error (18 atoms, 3×3×3 k-mesh, spin-polarised): 25 s on 16 vCPUs (Intel Xeon).", "r²SCAN single point (18 atoms, 3×3×3 k-mesh, spin-polarised): 53 s on 4 vCPUs (Intel Xeon).", "pymatgen, Ewald sums of magnetic dipoles: 1 s on 4 vCPUs (AMD EPYC).", "Together these used 10 vCPU-minutes."]}}